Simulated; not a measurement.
{"formula": "Ba3PbCl4F4", "space_group": "P4mm", "property": "Bader charges", "method": {"name": "r²SCAN, with Bader's analysis of the density", "program": "our DFT code", "known_error": "In our tests on over 100 crystals, our DFT code's and VASP's mean charges of an element differed by 0.01 e in the median, and by about 0.3 e at most, in perchlorates, where our DFT code's match a calculation with all the electrons."}, "notes": ["Sites are numbered by element in the order of the structure's list, and are given only where an element's atoms differ by 0.05 e or more.", "A Bader charge is not an oxidation state: in a salt it's usually smaller, and in an alloy it also counts how the atoms share the space.", "Our own script averages the atoms' charges, and gives any maximum of the density on a bond between two like atoms of a non-metal or metalloid to those atoms.", "The values leave out spin–orbit coupling.", "The remaining notes are on the crystal's structure and ground state.", "Without spin–orbit coupling, the gap in r²SCAN of a halide of Tl or Pb is typically about 10% too narrow.", "With spin–orbit coupling a gap in r²SCAN is usually too narrow, so it needn't be nearer the real one than the gap without."], "structure": {"cell": {"a": 4.34, "c": 14.426}, "sites": [["Ba", "1a", 0, 0, 0], ["Ba", "1a", 0, 0, 0.4894], ["Ba", "1b", 0.5, 0.5, 0.6989], ["Pb", "1b", 0.5, 0.5, 0.1991], ["Cl", "1a", 0, 0, 0.2676], ["Cl", "1a", 0, 0, 0.7752], ["Cl", "1b", 0.5, 0.5, 0.4143], ["Cl", "1b", 0.5, 0.5, 0.9255], ["F", "2c", 0.5, 0, 0.1039], ["F", "2c", 0.5, 0, 0.5947]], "relaxed_in": "r²SCAN", "starting_structure": "a calculated one, made by putting other elements into a structure from the Materials Project or the Crystallography Open Database and relaxing it with the learned potential PET-OMat"}, "values": {"mean_charges_e": {"Ba": 1.67, "Pb": 1.53, "Cl": -0.79, "F": -0.84}, "charges_of_unlike_sites_e": {"Cl1": -0.75, "Cl2": -0.82, "Cl3": -0.79, "Cl4": -0.81}, "mean_basin_volumes_Å3": {"Ba": 24.0, "Pb": 22.1, "Cl": 30.5, "F": 13.9}}, "ground_state": {"method": "r²SCAN", "program": "our DFT code", "energy_above_hull_meV_per_atom": 9, "magnetic_order": "none"}, "run_times": {"this_property": ["Our DFT code, r²SCAN single point with Bader charges (12 atoms, 144 k-points): 23 s on 4 vCPUs (Intel Xeon)."]}}